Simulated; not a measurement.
{"formula": "Ti2VC3", "space_group": "Immm", "property": "electric field gradients and quadrupole couplings", "method": {"name": "r²SCAN", "program": "dft", "known_error": "In our tests on 74 crystals, 83 quadrupole couplings of various elements lay typically 10% from the measured ones, and within 25% four times in five, though small ones can be far off."}, "notes": ["The gradients are for atoms at rest. Vzz is the tensor's principal value of largest size. A coupling is the size of eQVzz/h, for the isotope's tabulated quadrupole moment Q (Stone, IAEA, INDC(NDS)-0833, 2021). A site's number counts its element's sites in the structure's order."], "caution": "Some of these results are doubtful; see the notes after them.", "values": {"sites": {"Ti": {"Vzz_1e21_V_per_m2": -0.61, "asymmetry": 0.82, "isotope": "49Ti", "quadrupole_coupling_size_MHz": 3.65, "highest_NQR_line_MHz": 0.725}, "V": {"Vzz_1e21_V_per_m2": -1.17, "asymmetry": 0.29, "Vzz_axis": "along c", "isotope": "51V", "quadrupole_coupling_size_MHz": 1.47, "highest_NQR_line_MHz": 0.313}, "C1": {"Vzz_1e21_V_per_m2": 0.48, "asymmetry": 0.13}, "C2": {"Vzz_1e21_V_per_m2": -0.21, "asymmetry": 0.83}}}, "structure": {"cell": {"a": 3.013, "b": 4.258, "c": 9.053}, "sites": [["Ti", "4i", 0, 0, 0.3328], ["V", "2a", 0, 0, 0], ["C", "2d", 0.5, 0, 0.5], ["C", "4j", 0.5, 0, 0.1627]], "relaxed_in": "r²SCAN", "starting_structure": "a calculated one from the Alexandria database"}, "ground_state": {"method": "r²SCAN", "program": "dft", "energy_above_hull_meV_per_atom": 22, "magnetic_order": "none"}, "notes_on_the_results": {"notes": ["By Löwdin's projections, V's d orbitals hold 3.69 electrons, and dxy + dx²−y² − (dxz + dyz)/2 − dz² is −0.03, with z along the axis of Vzz. These counts move charge from anions to cations, so they compare only between sites with like neighbours, and to about 0.03 electron. A positive imbalance makes Vzz more positive, but uneven p orbitals, which aren't counted, often outweigh it.", "At Ti, C1 and C2, a coarser mesh of k-points may change the gradient by up to a quarter, or by 0.04 × 10²¹ V/m² where it is small.", "Where the asymmetry is near 1, Vzz's sign and axis say little."]}, "run_times": {"this_property": ["r²SCAN single point with electric field gradients (6 atoms, 6,561 k-points): 10 s on 16 vCPUs (AMD EPYC).", "r²SCAN single point with electric field gradients (6 atoms, 3,000 k-points): 20 s on 4 vCPUs (AMD EPYC).", "r²SCAN single point (6 atoms, 1,536 k-points): 13 s on 4 vCPUs (AMD EPYC).", "Together these used 4.9 vCPU-minutes."]}}